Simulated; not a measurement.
{"formula": "HfO2", "space_group": "P2_1/c", "property": "point defect", "of": {"defect": "Ti on Hf's site"}, "method": {"name": "HSE06 supercell at one k-point, with the atoms relaxed from where r²SCAN left them after a search in PBEsol, and corrected for its size, with r²SCAN's changes of energy in a larger supercell of 144 atoms", "program": "VASP 6.6.1, with our DFT code for the band gap and the permittivities, and pydefect 0.10.1 for the correction", "known_error": "This sort of defect wasn't checked systematically, but donors' levels deeper than 0.1 eV were 0.3 eV from measured ones on average, and anion vacancies' 0.5 eV; those tests had no larger supercell and no relaxation in the hybrid. This method failed a later check on 3d metals on a host atom's site, though it would have passed without the cases in Ge. It missed 10 of 29 measured levels, and we allowed at most a fifth. With each missed one put at a band edge, it was off by 22% of the gap on average, and a guess of mid-gap by 22%. That leaves out 16 more, which it hadn't settled or hadn't been run for. Of the 14 in hosts other than Ge it missed 1, and was off by 9%, against that guess's 22%."}, "notes": ["Charges from +2 to −2 were calculated, in a supercell of 72 atoms whose images lie 9.5 Å apart. There, at one mean-value k-point, away from Γ, VASP relaxed 45 defect structures with PBEsol, and then, with r²SCAN, the best at each charge that the defect held. A relaxation stops, often at its first step in the second functional, once it is predicted to gain under 4 meV more in the first or 8 meV in the second, and that gain is counted. One that runs out of steps may have up to 50 meV left. The size correction (after Kumagai and Oba) uses a static permittivity of 15 to 20 by axis.", "Where Ti has a partly filled d or f shell, its levels are less sure, since its starting structures and spins are r²SCAN's, and a hybrid too can misplace such a shell.", "The remaining notes are on the crystal's structure and ground state.", "The gap in r²SCAN is typically 20 to 30% too narrow, by our tests."], "caution": "Some of these results are doubtful; see the notes after them.", "values": {"host_band_gap_eV": 5.72, "stable_charges": null, "transition_levels": [{"charges": "+2/0", "above_valence_band_eV": null, "below_conduction_band_eV": null}, {"charges": "0/-1", "above_valence_band_eV": 3.6, "below_conduction_band_eV": 2.12}, {"charges": "-1/-2", "above_valence_band_eV": 5.15, "below_conduction_band_eV": 0.57}], "capture_of_a_carrier": {"charge_before": -1, "captures": "hole", "zero_phonon_line_eV": 3.6, "relaxation_energy_eV": 0.99, "mean_phonon_energy_meV": 73, "huang_rhys_factor": 13.5, "classical_barrier_to_nonradiative_capture_eV": 1.73, "emission_peak_if_radiative_eV": 2.61, "emission_width_at_300_K_eV": 0.67}}, "structure": {"cell": {"a": 5.115, "b": 5.181, "c": 5.296, "beta": 99.48}, "sites": [["Hf", "4e", 0.2238, 0.0419, 0.2918], ["O", "4e", 0.0519, 0.7424, 0.5216], ["O", "4e", 0.4302, 0.1667, 0.6556]], "relaxed_in": "r²SCAN", "starting_structure": "a measured one from the Crystallography Open Database"}, "ground_state": {"method": "r²SCAN", "program": "our DFT code", "energy_above_hull_meV_per_atom": 0, "magnetic_order": "none"}, "notes_on_the_results": {"notes": ["VASP then relaxed the perfect cell and five of the defect's structures in HSE06, on the same lattice. The perfect cell's atoms moved by up to 0.01 Å, which gained 0.02 eV, and the defect's structures were given the same moves beforehand. The valence-band top is the perfect cell's highest level, moved by r²SCAN's step from its k-point to the true top. The gap of 5.72 eV is HSE06's by our DFT code on r²SCAN's structure, plus the 0.03 eV by which relaxing widened it at the cell's k-point. These values leave out spin–orbit coupling, which hardly changes the ground state's gap.", "The study in r²SCAN has these doubts. At a charge of +2, but for the move of the valence-band top to HSE06's, holes are bound hardly more deeply than in the perfect crystal, if at all, and may lie on the host. So that charge isn't counted. Whether a charge more positive than 0 is stable isn't known, since that turns on an energy that this method can't give. The hybrid started only from its structures, so a level beside a charge of +2 isn't settled here either.", "With r²SCAN, VASP also relaxed the states that are stable or nearly so in a larger supercell, of 144 atoms whose images lie 12.4 Å apart, and corrected them likewise. That changed their energies by +0.06 eV at +2, +0.01 eV at +1, 0.00 eV at 0, +0.02 eV at −1 and +0.02 eV at −2. HSE06 wasn't run in that cell, and its energies at those charges are given the same changes.", "As the Fermi level rises through the gap, the defect's charge seems to go from +2 to 0, then −1, then −2. (+2/0) isn't settled, and came out 0.64 eV above the valence-band top and 5.08 eV below the conduction-band bottom. It takes more than one electron at once (negative U), and there the charge +1 lies 0.41 eV higher. (0/−1) lies 3.60 eV above the valence-band top and 2.12 eV below the conduction-band bottom. (−1/−2) lies 5.15 eV above the valence-band top and 0.57 eV below the conduction-band bottom.", "Counting from the valence-band top, the study from r²SCAN's energies, in HSE06's gap of 5.69 eV on r²SCAN's structure, has (+2/0) at 0.49 eV; (0/−1) at 3.93 eV; (−1/−2) at 5.03 eV. Not all of that study's levels are settled.", "At a charge of 0, it has 7 O at 1.88 to 2.34 Å, where Hf had 7 O at 2.04 to 2.25 Å. At a charge of −1, with one unpaired electron and 96% of the atoms' spin on one Ti, it has 7 O at 2.03 to 2.32 Å, where Hf had 7 O at 2.04 to 2.25 Å. At a charge of −2, with two unpaired electrons and 92% of the atoms' spin on one Ti, it has 7 O at 2.14 to 2.35 Å, where Hf had 7 O at 2.04 to 2.25 Å. At a charge of +2, it has 7 O at 1.91 to 2.22 Å, where Hf had 7 O at 2.04 to 2.25 Å, and one O atom has moved 0.9 Å off its site.", "The defect's own relaxation in HSE06 gained 0.03 eV at +2, 0.02 eV at +1, 0.01 eV at 0, 0.00 eV at −1 and 0.03 eV at −2.", "At a charge of −1 the defect can capture a hole from the valence-band top, which frees 3.60 eV. The atoms then move, by 1.5 amu^½ Å in mass-weighted distance, and give 0.99 eV to phonons, so the emission peaks at 2.61 eV. Of that relaxation, 0.34 eV is the correction for the cell's size, mostly for the ions' polarisation beyond it. The motion and its forces are only those within the cell. By the forces that set off that motion, the phonons' mean energy is 73 meV, and so the Huang–Rhys factor is 13. That makes the band 0.63 eV wide at half its height in the cold, and 0.67 eV at 300 K. The two states' parabolas cross 1.7 eV up, which is the classical barrier to capture without light. Any error in HSE06's gap passes into these energies. Stiff modes rule the phonons' mean energy, so the Huang–Rhys factor is a lower bound. In our one test, HSE06 put the emission of C in GaN 0.6 eV too low.", "Each charge's spin was chosen in PBEsol, at a k-point that splits degenerate levels, so a higher one may be the true one. An electron that might trap itself beside it wasn't sought. This Ti has no valence electron left to give once the defect's charge is 0, so at +2 the further holes are on the host's atoms, some of which may have formed a new bond. Only the nearest neighbours are listed, so longer bonds may be left out.", "HSE06 often makes so wide a gap too narrow, by a few tenths of an eV or, in the widest, by over 2 eV, so levels may lie further from one edge or both than is given, and one just inside the true gap may be missed."]}, "run_times": {"this_property": ["Our DFT code, r²SCAN single point (12 atoms, 72 k-points): 15 s on 4 vCPUs (Intel Xeon).", "Our DFT code, HSE06 single point with band energies (12 atoms, 40 k-points, bands at 5 k-points): 63 s on 16 vCPUs (Intel Xeon).", "Our DFT code, r²SCAN single point with band energies (12 atoms, 126 k-points, bands at 4 k-points): 15 s on 4 vCPUs (Intel Xeon).", "Our DFT code, r²SCAN DFPT Γ-point phonons, permittivity and Born charges with their ground state (12 atoms, 72 k-points, further k-points of its own for the field's response): 29 s on 16 vCPUs (Intel Xeon).", "pydefect, finite-size charge corrections, 62 runs: 2 to 5 s each on 4 vCPUs, summing to 2.5 min.", "Its runs, timed or not, include those on the perfect crystal, and the semilocal search for the defect's structures."]}}